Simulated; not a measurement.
{"material": "amorphous Zn₀.₇Zr₀.₃O₀.₇₉N₀.₃₄ on GaN", "family": "amorphous insulators on GaN and silicon carbide", "design": {"channel": "GaN", "host": "Zn", "guest": "Zr", "share": 0.3, "nitrogen": 0.3}, "what": "one cell of amorphous Zn₀.₇Zr₀.₃O₀.₇₉N₀.₃₄", "formula": "Zn42Zr18N20O48", "method": "Quenched from the melt with the learned potential PET-MAD, which also gave the vibrations, and relaxed with its cell in r²SCAN (our DFT code). The gap with vibrations is from one snapshot, so its difference from the gap at rest is noisy. A gap is at Γ. It passes over one filled level for every 20 anions, and up to as many empty ones that are spread over fewer than ten atoms. The optical permittivity is from r²SCAN in VASP.", "check_against_measurements": {"summary": "Barriers for holes were compared with 18 photoemission values from three groups, mostly of simple oxides on GaN. A change of insulator within one group's values was 0.63 eV off, against 1.03 eV for predicting no change, but among the metal oxides alone it was hardly better than predicting no change. Barriers for electrons failed the same check (1.6 eV off, no better than no change), and oxynitrides, the interface's own dipole and the other properties are unchecked.", "properties": {"barrier for holes": {"bar": "missed, with an error in a change of 0.63 eV, where 0.5 was allowed and predicting no change gives 1.03", "least_change_taken_as_resolved": "0.65 eV"}}, "failed": {"barrier for electrons": "an error in a change of 1.63 eV, against a bar of 0.50 and 1.60 for predicting no change"}}, "known_limit": "Against 12 measured cases on GaN and SiC, ten of this method's conduction edges were within about 0.8 eV, as often high as low. MgO's was about 3 eV too low, and that of an oxide of Al and Ti 1.5 eV too high. So a change in the barrier for electrons between insulators was no better than predicting none.", "caveats": ["By our own rule, a cell is partly crystallised if its cations' strongest Bragg peak is over half a perfect crystal's. Glassy ones have 0.15 to 0.4 of it, and some lie between.", "The hybrid's gaps of these glasses can miss those of real films by about 2 eV either way. Silica's is 9.9 eV against a measured 8.9 (Afanas'ev and Stesmans, 2000), and MgO's barriers on GaN are 2.3 eV for holes and 0.1 for electrons, against a measured 1.2 and 2.8 (Supardan and colleagues, 2019)."], "quench_ps": 14.7, "partly_crystallised": false, "density_g_cm3": 5.339, "optical_permittivity_zz": 4.937, "gap_ev": {"r2scan": 2.098, "hse06": 3.008, "dielectric_dependent_pbe0": 3.353, "dielectric_dependent_pbe0_with_vibrations": 3.258}, "cations": {"Zn": {"anions_around": 3.738, "median_bond_angstrom": 1.984}, "Zr": {"anions_around": 5.778, "median_bond_angstrom": 2.136}}, "largest_force_left_ev_angstrom": 0.037, "structure_from_learned_potential": {"lattice_angstrom": [[11.945, 0.0, 0.0], [0.0, 11.945, 0.0], [0.0, 0.0, 11.945]], "sites_fractional": [["O", 0.5195, 0.6806, 0.3955], ["O", 0.1992, 0.4328, 0.5757], ["Zn", 0.0559, 0.4044, 0.7697], ["O", 0.9866, 0.8659, 0.3446], ["O", 0.0694, 0.2785, 0.6555], ["Zn", 0.1605, 0.9984, 0.9525], ["O", 0.2516, 0.773, 0.3762], ["Zr", 0.2704, 0.175, 0.1761], ["O", 0.808, 0.5734, 0.1968], ["Zn", 0.2617, 0.8237, 0.5446], ["O", 0.5144, 0.0481, 0.4301], ["Zn", 0.9864, 0.1065, 0.0939], ["O", 0.194, 0.8062, 0.6968], ["Zn", 0.6955, 0.3112, 0.3393], ["O", 0.3392, 0.5272, 0.9787], ["Zn", 0.5541, 0.7791, 0.2717], ["O", 0.3176, 0.3298, 0.1056], ["Zn", 0.5522, 0.712, 0.8818], ["Zn", 0.6416, 0.1375, 0.4684], ["O", 0.8436, 0.1338, 0.0163], ["Zn", 0.9034, 0.5391, 0.8978], ["Zn", 0.6441, 0.5951, 0.4566], ["Zn", 0.6464, 0.9432, 0.974], ["Zn", 0.404, 0.5131, 0.831], ["O", 0.4159, 0.4606, 0.4486], ["N", 0.4471, 0.8972, 0.2293], ["Zn", 0.0546, 0.2833, 0.2784], ["N", 0.3534, 0.5991, 0.1967], ["N", 0.568, 0.4189, 0.115], ["Zn", 0.2312, 0.4061, 0.9856], ["Zn", 0.2475, 0.447, 0.2145], ["N", 0.4001, 0.4024, 0.7022], ["O", 0.687, 0.8777, 0.3192], ["N", 0.9365, 0.4679, 0.5185], ["O", 0.4849, 0.9652, 0.9542], ["N", 0.8286, 0.4242, 0.9831], ["Zr", 0.0411, 0.8875, 0.6913], ["O", 0.642, 0.3656, 0.7144], ["Zn", 0.6692, 0.4512, 0.9876], ["Zn", 0.1413, 0.2199, 0.9506], ["Zn", 0.8969, 0.4434, 0.1253], ["Zr", 0.8728, 0.0334, 0.8672], ["N", 0.0167, 0.1948, 0.4172], ["Zr", 0.4159, 0.0939, 0.5735], ["Zr", 0.8024, 0.7785, 0.8406], ["Zn", 0.0038, 0.1611, 0.728], ["Zn", 0.0664, 0.9725, 0.2488], ["N", 0.9946, 0.5463, 0.765], ["O", 0.8505, 0.2073, 0.7967], ["O", 0.0974, 0.2182, 0.1198], ["N", 0.1806, 0.339, 0.8496], ["O", 0.9486, 0.4051, 0.2663], ["O", 0.2731, 0.1181, 0.0052], ["Zr", 0.7643, 0.7107, 0.0953], ["Zn", 0.3126, 0.9193, 0.3197], ["Zr", 0.2315, 0.6434, 0.0726], ["O", 0.7681, 0.635, 0.7452], ["O", 0.3452, 0.6756, 0.5478], ["O", 0.1426, 0.5017, 0.0903], ["O", 0.5217, 0.2366, 0.5469], ["Zr", 0.1601, 0.0938, 0.4563], ["N", 0.2059, 0.0436, 0.2925], ["Zr", 0.5491, 0.0342, 0.2578], ["N", 0.953, 0.7634, 0.6263], ["Zn", 0.4852, 0.6961, 0.6274], ["Zn", 0.6485, 0.4992, 0.232], ["Zr", 0.5147, 0.4022, 0.5696], ["N", 0.676, 0.7773, 0.9614], ["Zn", 0.4294, 0.8725, 0.0743], ["Zr", 0.3555, 0.6235, 0.3723], ["N", 0.729, 0.955, 0.8231], ["Zn", 0.7094, 0.8093, 0.4656], ["O", 0.2758, 0.948, 0.8576], ["O", 0.9101, 0.0528, 0.2337], ["N", 0.6925, 0.4554, 0.3837], ["O", 0.2158, 0.5177, 0.3669], ["N", 0.476, 0.7868, 0.7573], ["N", 0.8831, 0.6819, 0.971], ["O", 0.1179, 0.744, 0.1482], ["Zr", 0.0079, 0.7991, 0.0186], ["O", 0.2223, 0.2944, 0.3001], ["Zn", 0.9849, 0.3163, 0.5163], ["Zn", 0.478, 0.286, 0.0817], ["Zn", 0.8717, 0.149, 0.3709], ["Zn", 0.5085, 0.3194, 0.8037], ["O", 0.7657, 0.15, 0.5659], ["N", 0.5583, 0.5436, 0.8969], ["O", 0.4441, 0.1539, 0.193], ["Zn", 0.1041, 0.7429, 0.3071], ["Zn", 0.8397, 0.9051, 0.2728], ["O", 0.0632, 0.9597, 0.0742], ["Zn", 0.2937, 0.5478, 0.6288], ["O", 0.0967, 0.9816, 0.5603], ["O", 0.5989, 0.6618, 0.1596], ["Zn", 0.0898, 0.514, 0.4661], ["O", 0.3144, 0.9753, 0.5083], ["O", 0.0491, 0.1047, 0.8803], ["O", 0.1516, 0.7274, 0.9309], ["Zn", 0.8411, 0.2782, 0.9377], ["Zn", 0.1215, 0.6337, 0.7994], ["O", 0.6777, 0.8892, 0.5954], ["Zn", 0.7655, 0.1142, 0.1614], ["O", 0.3767, 0.7436, 0.9924], ["N", 0.9557, 0.8762, 0.8645], ["Zr", 0.8653, 0.5323, 0.3653], ["O", 0.0103, 0.6364, 0.3803], ["Zr", 0.8894, 0.6047, 0.6287], ["Zr", 0.4786, 0.5627, 0.0777], ["Zr", 0.3987, 0.0805, 0.8711], ["Zn", 0.6451, 0.5307, 0.7586], ["Zr", 0.3166, 0.7869, 0.8269], ["Zr", 0.2483, 0.2996, 0.6918], ["O", 0.5774, 0.5639, 0.6078], ["Zn", 0.7437, 0.2501, 0.6842], ["N", 0.794, 0.6669, 0.4673], ["O", 0.3194, 0.1551, 0.7308], ["Zn", 0.2791, 0.3639, 0.4365], ["Zn", 0.5864, 0.9097, 0.7333], ["O", 0.9261, 0.0239, 0.6962], ["O", 0.4838, 0.2242, 0.924], ["O", 0.6497, 0.0122, 0.1209], ["Zn", 0.7775, 0.0029, 0.6346], ["O", 0.2769, 0.207, 0.5242], ["N", 0.7149, 0.1621, 0.3137], ["O", 0.8718, 0.831, 0.1314], ["O", 0.4912, 0.0412, 0.7167], ["O", 0.284, 0.6166, 0.7759], ["Zn", 0.9378, 0.769, 0.4624]]}, "structure_after_r2scan": {"lattice_angstrom": [[11.897, 0.205, 0.092], [0.205, 12.155, -0.065], [0.092, -0.065, 11.695]], "sites_fractional": [["O", 0.5128, 0.6825, 0.4095], ["O", 0.203, 0.4282, 0.5751], ["Zn", 0.062, 0.4172, 0.773], ["O", 0.9759, 0.8597, 0.3451], ["O", 0.0685, 0.2823, 0.6605], ["Zn", 0.1609, 0.9987, 0.9511], ["O", 0.2453, 0.7721, 0.3746], ["Zr", 0.2696, 0.1693, 0.1793], ["O", 0.8297, 0.5823, 0.1887], ["Zn", 0.2469, 0.8244, 0.542], ["O", 0.5119, 0.0502, 0.4274], ["Zn", 0.9859, 0.1008, 0.1003], ["O", 0.1836, 0.7976, 0.7026], ["Zn", 0.7015, 0.3176, 0.3372], ["O", 0.3404, 0.5201, 0.9849], ["Zn", 0.547, 0.7718, 0.2748], ["O", 0.3109, 0.3269, 0.113], ["Zn", 0.5635, 0.7125, 0.8667], ["Zn", 0.634, 0.1431, 0.4658], ["O", 0.8442, 0.1403, 0.0212], ["Zn", 0.9056, 0.5459, 0.8824], ["Zn", 0.648, 0.5923, 0.457], ["Zn", 0.6476, 0.9406, 0.9698], ["Zn", 0.4126, 0.5157, 0.8326], ["O", 0.4158, 0.4537, 0.4458], ["N", 0.4443, 0.8934, 0.2282], ["Zn", 0.0447, 0.2745, 0.286], ["N", 0.3582, 0.6184, 0.1936], ["N", 0.5707, 0.4193, 0.1106], ["Zn", 0.2389, 0.4011, 0.9841], ["Zn", 0.2109, 0.4287, 0.2167], ["N", 0.3963, 0.3987, 0.7093], ["O", 0.6772, 0.8791, 0.3124], ["N", 0.9301, 0.4632, 0.5179], ["O", 0.4841, 0.9588, 0.9543], ["N", 0.8464, 0.4339, 0.9816], ["Zr", 0.0347, 0.8913, 0.6935], ["O", 0.6408, 0.3629, 0.7152], ["Zn", 0.682, 0.4527, 0.9857], ["Zn", 0.1334, 0.2224, 0.958], ["Zn", 0.9494, 0.4718, 0.1103], ["Zr", 0.8672, 0.0389, 0.8689], ["N", 0.011, 0.1889, 0.4251], ["Zr", 0.4141, 0.0875, 0.575], ["Zr", 0.8162, 0.7823, 0.8282], ["Zn", 0.0033, 0.1699, 0.7371], ["Zn", 0.0619, 0.9676, 0.2587], ["N", 0.0097, 0.5602, 0.7496], ["O", 0.8458, 0.2102, 0.8017], ["O", 0.091, 0.2151, 0.126], ["N", 0.1755, 0.3358, 0.854], ["O", 0.9736, 0.4181, 0.2646], ["O", 0.2695, 0.1161, 0.0069], ["Zr", 0.7691, 0.7142, 0.088], ["Zn", 0.3086, 0.9145, 0.3217], ["Zr", 0.231, 0.6412, 0.0724], ["O", 0.7745, 0.6248, 0.7455], ["O", 0.3277, 0.6688, 0.5462], ["O", 0.1304, 0.5026, 0.0879], ["O", 0.5167, 0.2339, 0.5537], ["Zr", 0.1569, 0.0908, 0.4598], ["N", 0.2015, 0.0407, 0.2947], ["Zr", 0.5473, 0.0228, 0.2554], ["N", 0.9252, 0.7792, 0.6457], ["Zn", 0.4806, 0.6983, 0.5984], ["Zn", 0.6611, 0.502, 0.2204], ["Zr", 0.5112, 0.398, 0.5739], ["N", 0.6806, 0.7777, 0.9516], ["Zn", 0.4277, 0.8641, 0.0711], ["Zr", 0.3468, 0.6184, 0.3706], ["N", 0.732, 0.955, 0.815], ["Zn", 0.7037, 0.8098, 0.4616], ["O", 0.2789, 0.9462, 0.8529], ["O", 0.9063, 0.0502, 0.2415], ["N", 0.7082, 0.4622, 0.3718], ["O", 0.2133, 0.5145, 0.3583], ["N", 0.481, 0.7828, 0.74], ["N", 0.8938, 0.6877, 0.9618], ["O", 0.1083, 0.7319, 0.1555], ["Zr", 0.0112, 0.8026, 0.021], ["O", 0.2152, 0.2845, 0.3088], ["Zn", 0.9777, 0.3142, 0.5216], ["Zn", 0.4772, 0.2888, 0.0901], ["Zn", 0.8636, 0.1465, 0.3842], ["Zn", 0.5089, 0.3118, 0.8055], ["O", 0.7664, 0.1484, 0.5591], ["N", 0.5649, 0.5492, 0.8969], ["O", 0.4411, 0.1493, 0.193], ["Zn", 0.0951, 0.7349, 0.3187], ["Zn", 0.8314, 0.909, 0.2697], ["O", 0.0684, 0.9566, 0.0799], ["Zn", 0.2923, 0.5426, 0.6336], ["O", 0.0994, 0.9639, 0.549], ["O", 0.6077, 0.6574, 0.1604], ["Zn", 0.0912, 0.5037, 0.4734], ["O", 0.3184, 0.9681, 0.5135], ["O", 0.0462, 0.106, 0.8867], ["O", 0.156, 0.7318, 0.9349], ["Zn", 0.8514, 0.2845, 0.9471], ["Zn", 0.1273, 0.6534, 0.7892], ["O", 0.6748, 0.9086, 0.58], ["Zn", 0.7603, 0.12, 0.1634], ["O", 0.3799, 0.738, 0.9856], ["N", 0.958, 0.8859, 0.867], ["Zr", 0.8719, 0.5352, 0.3588], ["O", 0.0149, 0.6419, 0.4238], ["Zr", 0.8931, 0.6072, 0.6205], ["Zr", 0.483, 0.5665, 0.074], ["Zr", 0.3999, 0.0783, 0.8745], ["Zn", 0.6486, 0.5272, 0.7525], ["Zr", 0.3245, 0.7869, 0.8221], ["Zr", 0.2473, 0.2959, 0.6931], ["O", 0.5734, 0.555, 0.6047], ["Zn", 0.7473, 0.2496, 0.6804], ["N", 0.7917, 0.6714, 0.463], ["O", 0.3177, 0.1531, 0.7349], ["Zn", 0.2851, 0.3569, 0.4348], ["Zn", 0.5877, 0.9044, 0.7241], ["O", 0.9306, 0.0341, 0.6962], ["O", 0.4811, 0.22, 0.9274], ["O", 0.6527, 0.0152, 0.117], ["Zn", 0.7778, 0.0068, 0.6382], ["O", 0.2747, 0.1994, 0.5257], ["N", 0.7112, 0.1697, 0.3154], ["O", 0.8668, 0.837, 0.1253], ["O", 0.4927, 0.0389, 0.7196], ["O", 0.2938, 0.6196, 0.7793], ["Zn", 0.9257, 0.7843, 0.4761]]}, "run_times": ["r²SCAN and HSE06 on the channel's crystal in our DFT code (4 atoms): 11 s on 16 vCPUs (Intel Xeon).", "melt, quench and vibrations of the glass with PET-MAD, 6 runs (128 atoms): 3,413 to 4,188 s each on 4 vCPUs (AMD EPYC).", "r²SCAN relaxation of the glass in our DFT code, 6 runs (128 atoms): 223 to 521 s each on 16 vCPUs (AMD EPYC).", "levels of the glass in our DFT code, once with HSE06 and twice with dielectric-dependent PBE0, 6 runs (128 atoms): 466 to 621 s each on 16 vCPUs (AMD EPYC).", "melt and quench of the insulator on the channel with PET-MAD, 10 runs (310 atoms): 1,434 to 2,290 s each on 16 vCPUs (AMD EPYC).", "r²SCAN relaxation of the stack in our DFT code, 10 runs (400 atoms): 517 to 1,335 s each on 16 vCPUs (AMD EPYC, Intel Xeon)."]}